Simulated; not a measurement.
{"formula": "BaHBr", "space_group": "P4/nmm", "property": "electronic permittivity and Born charges", "method": {"name": "HSE06 perturbation theory, with the ions held, on the structure from r²SCAN+rVV10", "program": "dft", "known_error": "In our tests of HSE06 on 19 crystals without moments, the electronic permittivity was typically 2% from the measured one, and at worst 35% too low."}, "notes": ["The indices and the reflectance, at normal incidence, hold well below the gap and above the vibrations, and the polarisability is by Clausius and Mossotti's relation. A single permittivity is a mean over directions, and the single index and the reflectance follow from the mean electronic permittivity. The principal indices are listed lowest first, and the birefringence is their spread.", "Tensors have x along a and y in the plane of a and b, and a Born tensor is that of the atom at its site's listed position, with a row for each direction of the field.", "The structure's stability wasn't tested in HSE06.", "The remaining notes are on the crystal's structure and ground state.", "The gap in r²SCAN+rVV10 is typically 20 to 30% too narrow, by our tests."], "caution": "Some of these results are doubtful; see the notes after them.", "structure": {"origin_choice": 2, "cell": {"a": 4.52, "c": 7.32}, "sites": [["Ba", "2c", 0.25, 0.25, 0.1943], ["H", "2a", 0.75, 0.25, 0], ["Br", "2c", 0.25, 0.25, 0.6568]], "relaxed_in": "r²SCAN+rVV10", "starting_structure": "a measured one from the Crystallography Open Database"}, "values": {"electronic_permittivity": 3.68, "refractive_index": 1.92, "principal_refractive_indices": [1.912, 1.92, 1.92], "birefringence": 0.008, "reflectance_below_the_gap": 0.099, "electronic_polarisability_Å3_per_formula_unit": 8.42, "electronic_permittivity_tensor": [[3.69, 0, 0], [0, 3.69, 0], [0, 0, 3.65]], "born_charges_e": [{"site": "Ba", "mean": 2.42, "tensor": [[2.45, 0, 0], [0, 2.45, 0], [0, 0, 2.36]]}, {"site": "H", "mean": -1.06, "tensor": [[-1.09, 0, 0], [0, -1.09, 0], [0, 0, -0.99]]}, {"site": "Br", "mean": -1.36, "tensor": [[-1.36, 0, 0], [0, -1.36, 0], [0, 0, -1.37]]}]}, "ground_state": {"method": "r²SCAN+rVV10", "program": "dft", "energy_above_hull_meV_per_atom": 0, "magnetic_order": "none"}, "notes_on_the_results": {"notes": ["Those differ slightly, which adds to the error of any difference between the runs, and can by itself fail a check.", "The field's first k-mesh was too coarse, so HSE06's response is from a finer one."]}, "run_times": {"this_property": ["HSE06 single point (6 atoms, 16 k-points): 6 s on 16 vCPUs (Intel Xeon).", "HSE06 DFPT permittivity and Born charges with their ground state (6 atoms, 16 k-points): 57 s on 16 vCPUs (Intel Xeon).", "HSE06 DFPT permittivity and Born charges with their ground state (6 atoms, 64 k-points, further k-points of its own for the field's response): 14 s on 16 vCPUs (AMD EPYC).", "Together these used 21 vCPU-minutes."]}}